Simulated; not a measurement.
{"formula": "Cr5As", "space_group": "C2/m", "property": "relaxed structure and formation energy", "method": {"name": "r²SCAN", "program": "dft", "known_error": "On magnetic metals in our tests, it missed measured formation enthalpies by 0.08 eV per atom and volumes by 2% on average. Its competing phases and elements may have used any of our builds. Put on one zero, their energies agreed within 0.13 meV per atom in nine of ten, but about one magnetic run in fifty ended in another state."}, "notes": ["A learned potential took the relaxation's first steps, and DFT finished it. No distortion of lower symmetry was looked for, except any that an order of spins or orbitals brings, so the crystal may be unstable against one.", "The hull is built from a list of measured and predicted phases of these elements, in the same method. Most of those were relaxed by a learned potential and then loosely by DFT, which in a few left the potential's cell as it was.", "In our tests the cohesive energies of 22 transition metals missed by 0.4 eV per atom on average, and a compound carries its elements' errors in proportion.", "The states at the Fermi level are averaged over about 0.1 eV.", "A label such as Cr1 counts that element's sites, in the structure's order.", "Our list of phases has no other structure of this formula, so none was compared.", "r²SCAN puts the magnetic metals Cr, Fe and Co too low in energy beside many of their compounds, so one that has been made can seem unstable, most of all where that element is among its competing phases. In our tests, the formation energies of CoSb, Co₂P, Zr₂Co, HfCo₂, FeGe, FeSi and Cr₃Si lay about 0.1 to 0.2 eV per atom above measured ones, but those of Pt's alloys with Cr or Fe (CrPt₃, FePt, FePt₃ and Fe₃Pt) lay about as far below.", "r²SCAN can give a metal moments that are too large, or that the real one lacks, and can choose the wrong order.", "r²SCAN's large moments on Cr made several metals' volumes over 5% too large in our tests."], "values": {"formation_energy_eV_per_atom": 0.035, "energy_above_hull_meV_per_atom": 170, "cohesive_energy_eV_per_atom": 3.35, "band_gap_eV": 0.0, "states_at_fermi_level_per_eV_per_atom": 0.32, "unenhanced_sommerfeld_coefficient_mJ_per_K2_per_mol_of_atoms": 0.75, "density_g_per_cm3": 6.57, "volume_Å3_per_atom": 14.11, "magnetic_order": "antiferromagnetic", "kind_of_order_is_decided_in_this_method": true, "net_moment_μB_per_formula_unit": 0.0, "dimensions_of_bonding": 3, "is_polar": false, "nearest_neighbours_Å": {"Cr–Cr": 2.63, "Cr–As": 2.65}, "neighbours": {"Cr1": "10 Cr (8 at 2.65 and 2 at 2.90 Å) and 2 As at 2.90 Å", "Cr2": "9 Cr at 2.63 to 2.93 Å and 3 As (2 at 2.66 and 1 at 2.90 Å)", "Cr3": "10 Cr at 2.63 to 2.93 Å and 2 As at 2.65 Å", "As": "12 Cr (4 at 2.65, 4 at 2.66 and 4 at 2.90 Å) [AsCr₁₂ cuboctahedron]"}, "lowest_mixture_of_other_formulas": [{"formula": "Cr", "share_of_atoms": 0.667}, {"formula": "CrAs", "space_group": "P6_3/mmc", "share_of_atoms": 0.333, "formation_energy_eV_per_atom": -0.404, "structure_is_from": "the Materials Project"}], "energy_above_that_mixture_meV_per_atom": 170}, "structure": {"cell": {"a": 9.205, "b": 3.349, "c": 5.793, "beta": 108.48}, "sites": [["Cr", "2a", 0, 0, 0], ["Cr", "4i", 0.3317, 0, 0.666], ["Cr", "4i", 0.3323, 0, 0.1657], ["As", "2c", 0, 0, 0.5]], "relaxed_in": "r²SCAN", "before_relaxation": {"source": "a calculated one from the Alexandria database", "space_group": "C2/m", "cell": {"a": 8.975, "b": 2.961, "c": 5.695, "beta": 108.88}, "sites": [["Cr", "2a", 0, 0, 0], ["Cr", "4i", 0.3277, 0, 0.6674], ["Cr", "4i", 0.331, 0, 0.16], ["As", "2c", 0, 0, 0.5]]}}, "notes_on_the_results": {"notes": ["Through its 2 As, Cr1 shares corners with 22 Cr (Cr–As–Cr 57 to 180°). Through its 3 As, Cr2 shares edges with 5 Cr, and corners with 23 Cr (Cr–As–Cr 57 to 180°). Through its 2 As, Cr3 shares edges with 3 Cr, and corners with 16 Cr (Cr–As–Cr 57 to 180°).", "The formation energy is relative to antiferromagnetic bcc Cr and black As (not its usual form)."]}, "run_times": {"relaxation_and_ground_state": ["The learned potential PET-OMat, first guess at the structure, which DFT may not use (6 atoms): 9 s on 4 vCPUs (Intel Xeon).", "r²SCAN single point, 16 runs (6 atoms): from 7 s (784 k-points, light settings) to 42 s (720 k-points, spin-polarised, light settings) on 4 vCPUs, summing to 6.9 min.", "r²SCAN single point, 34 runs (spin-polarised): from 6 s (12 atoms, 392 k-points, light settings) to 31 s (12 atoms, 480 k-points) on 16 vCPUs, summing to 8.9 min.", "r²SCAN relaxation, 11 runs: from 7 s (6 atoms, 525 k-points, spin-polarised, 2 steps) to 73 s (12 atoms, 320 k-points, spin-polarised, 10 steps) on 16 vCPUs, summing to 4.3 min.", "r²SCAN single point, 3 runs (6 atoms, spin-polarised): from 2.4 min (108 k-points) to 9.1 min (525 k-points, light settings) on 4 vCPUs (Intel Xeon), summing to 15 min.", "r²SCAN single point, 2 runs (6 atoms, spin-polarised, light settings): 41 s (576 k-points) and 60 s (720 k-points) on 16 vCPUs (AMD EPYC).", "r²SCAN single point, with its SCF unconverged (6 atoms, 576 k-points, spin-polarised, light settings): 4.0 min on 4 vCPUs (Intel Xeon).", "r²SCAN single point with band energies (12 atoms, 480 k-points, bands at 342 k-points, spin-polarised): 45 s on 16 vCPUs (Intel Xeon).", "Together these used 5.9 vCPU-hours."]}}